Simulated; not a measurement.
{"formula": "YMnW2O8", "space_group": "P1", "property": "band gap and magnetic moments under pressure", "method": {"name": "r²SCAN+U (U = 1.7 eV on Mn and 3 eV on W), from cells of slightly less and more volume with the shape and atoms relaxed, at 0 K", "program": "dft", "known_error": "In our tests of r²SCAN on nine mostly stiff crystals without moments, the gap's dE/d ln V was on average 1.0 eV from the measured one and its dE/dP 7 meV per GPa, though a soft crystal's error per GPa can be many times that, and those tests say nothing of a magnet's slopes."}, "notes": ["The slopes leave out spin–orbit coupling, which can change them.", "The remaining notes are on the crystal's structure and ground state.", "The gap in r²SCAN+U may be too narrow, but a U on Mo or W can also open a gap in a crystal that is really a metal.", "The magnetic orders were compared without spin–orbit coupling, which is strong on W, and can change which is lowest.", "r²SCAN+U can choose the wrong magnetic order, or give one to a crystal that really has none."], "caution": "Some of these results are doubtful; see the notes after them.", "structure": {"cell": {"a": 5.148, "b": 5.76, "c": 6.102, "alpha": 67.38, "beta": 65.44, "gamma": 87.18}, "sites": [["Y", "1a", 0, 0, 0], ["Mn", "1a", 0.5315, 0.6026, 0.9559], ["W", "1a", 0.2517, 0.6356, 0.5302], ["W", "1a", 0.784, 0.2951, 0.5034], ["O", "1a", 0.18, 0.4208, 0.3323], ["O", "1a", 0.2509, 0.904, 0.2599], ["O", "1a", 0.2579, 0.7501, 0.7867], ["O", "1a", 0.3818, 0.2985, 0.7214], ["O", "1a", 0.696, 0.6463, 0.3257], ["O", "1a", 0.7601, 0.1862, 0.2796], ["O", "1a", 0.7714, -0.0145, 0.759], ["O", "1a", 0.8632, 0.4446, 0.7592]], "relaxed_in": "r²SCAN+U (U = 1.7 eV on Mn and 3 eV on W)", "starting_structure": "a calculated one from the Alexandria database"}, "values": {"gap_slope_with_pressure_meV_per_GPa": null, "gap_slope_with_log_volume_eV": null, "least_direct_gap_slope_with_log_volume_eV": 1.13, "log_moment_slope_with_log_volume": 0.05, "hydrostatic_bulk_modulus_GPa": 87.8}, "ground_state": {"method": "r²SCAN+U", "program": "dft", "energy_above_hull_meV_per_atom": 70, "band_gap_eV": 1.85, "band_gap_with_spin_orbit_eV": 1.76, "magnetic_order": "antiferromagnetic", "kind_of_order_is_decided_in_this_method": false}, "notes_on_the_results": {"notes": ["With 2% less and more volume (steps of 0.02 in ln V), and the shape and atoms relaxed, in the same magnetic order, the pressure changes by +1.83 and −1.69 GPa, which is a bulk modulus of 87.8 GPa. Each 1% of volume changes a by 0.38%, b by 0.64% and c by 0.15%, and the angles too.", "The r²SCAN+U gap changes by −35 meV when squeezed and by +25 meV when stretched. Those make no single slope. The squeezed side alone gives a dE/d ln V of 1.73 eV and the stretched side 1.26, and neither counts as a result.", "The least direct gap changes by −24 meV when squeezed and by +21 meV when stretched, so its dE/d ln V is 1.13 eV and its dE/dP is −12.8 meV per GPa.", "The integral of the spin density's size, which is 0.49 μB per atom, changes by −0.14% when squeezed and by +0.07% when stretched, so d ln m/d ln V is 0.05.", "The remaining notes are on the crystal's structure and ground state.", "The magnetic order is undecided, since the lowest states are too close to rank with confidence.", "The gap depends on the order: in r²SCAN+U and on the same k-points, another state, with a net moment of 4.0 μB per formula unit, has a gap that is 0.06 eV narrower."]}, "run_times": {"this_property": ["r²SCAN+U relaxation in a fixed cell, 11 runs (24 atoms, 126 k-points, spin-polarised): from 73 s (5 steps) to 7.2 min (8 steps) on 16 vCPUs, summing to 43 min.", "r²SCAN+U single point with band energies, 3 runs (24 atoms, 126 k-points, spin-polarised): from 33 s to 2.0 min (both of those: bands at 57 k-points) on 16 vCPUs, summing to 3.9 min.", "Together these used 12 vCPU-hours."]}}